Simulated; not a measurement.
{"formula": "Rb3Ru2O8", "space_group": "R-3m", "property": "magnetic ground state among collinear orders", "method": {"name": "r²SCAN", "program": "dft", "known_error": "On oxides and halides that come out as metals without a U in our tests, it told rightly whether a magnet has a net moment or is an antiferromagnet in 25 of 44, and gave moments to 32 of 38 that have no magnetic order. Its competing phases and elements may have used any of our builds. Put on one zero, their energies agreed within 0.13 meV per atom in nine of ten, but about one magnetic run in fifty ended in another state."}, "notes": ["The moments are spins alone, and a site's is that within a sphere whose radius is about 0.4 of its atom's shortest bond. That holds only a third to three quarters of a 4d or 5d ion's spin.", "A label such as O1 counts that element's sites, in the structure's order.", "The polarisation is averaged over about 0.1 eV.", "Without a U, r²SCAN can turn an insulating oxide or halide with moments into a metal.", "r²SCAN can give a metal moments that are too large, or that the real one lacks, and can choose the wrong order."], "caution": "Some of these results are doubtful; see the notes after them.", "structure": {"cell": {"a": 6.095, "c": 22.373}, "sites": [["Rb", "3a", 0, 0, 0], ["Rb", "6c", 0, 0, 0.2015], ["Ru", "6c", 0, 0, 0.4063], ["O", "6c", 0, 0, 0.3285], ["O", "18h", 0.1554, 0.8446, 0.5665]], "relaxed_in": "r²SCAN", "starting_structure": "a calculated one from the Alexandria database"}, "values": {"magnetic_order": "ferromagnetic", "kind_of_order_is_decided_in_this_method": false, "net_moment_μB_per_formula_unit": 3.0, "magnetisation_T": 0.15, "site_moments_μB": {"Ru": 0.59, "O1": 0.14, "O2": 0.13}, "spin_polarisation_at_fermi_level_percent": 100, "whole_band_gap_of_the_insulating_spin_eV": 3.13, "list_of_orders": [{"order": "parallel spins", "energy_meV_per_magnetic_atom": 0}, {"order": "spins opposed in none of the Ru–Ru pairs at 4.19 Å, none at 4.79 Å and all at 4.82 Å", "energy_meV_per_magnetic_atom": 2.6}, {"order": "spins opposed in none of the Ru–Ru pairs at 4.19 Å, all at 4.79 Å and all at 4.82 Å", "energy_meV_per_magnetic_atom": 3.7}, {"order": "spins opposed in none of the Ru–Ru pairs at 4.19 Å, all at 4.79 Å and none at 4.82 Å", "energy_meV_per_magnetic_atom": 6.4}, {"order": "spins opposed in all of the Ru–Ru pairs at 4.19 Å, none at 4.79 Å and none at 4.82 Å", "energy_meV_per_magnetic_atom": 11.6}]}, "ground_state": {"method": "r²SCAN", "program": "dft", "energy_above_hull_meV_per_atom": 0}, "notes_on_the_results": {"notes": ["By their coarse meshes of k-points, the list's energies can be several meV off.", "The magnetic order is undecided, since the lowest states are too close to rank with confidence. One of them has opposed spins and no net moment, and the values are for another.", "This is the lowest state found from 20 collinear starts. The list's distances and energies, per Ru, are from rougher runs with fewer k-points, on one structure close to the final one. With the two compared states relaxed and with the full k-points, the best other state lies 0.7 meV per Ru higher. The list leaves out further states, from +15.3 up.", "A distortion to a lower symmetry strains the crystal by up to 0.2% and shifts atoms by up to 0.04 Å, which is averaged out in the structure that is given.", "It is a half-metal, with its gap in the minority spin.", "The ground state leaves out spin–orbit coupling, which is strong on Ru, and can change or remove the moments, and with them the order and any gap."]}}